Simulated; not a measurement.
{"material": "amorphous Sm₀.₇B₀.₃O₁.₅ on Si", "family": "amorphous insulators on silicon, germanium and other cubic channels", "design": {"channel": "Si", "host": "Sm", "guest": "B", "share": 0.3, "nitrogen": 0}, "what": "one periodic stack of amorphous Sm₀.₇B₀.₃O₁.₅ and Si(001), with two interfaces", "formula": "Sm32B14O85Si88", "method": "A stack is periodic, with two abrupt interfaces on Si(001), and has no native oxide, interlayer, hydrogen or fixed charge. The insulator has just enough extra anions to take the electrons of the faces' cut bonds. The insulator was melted and quenched between the faces by the learned potential PET-MAD, with every mass set to 25 u, under restraints that keep the channel whole, its back bonds free of anions, the anions apart and the film unpolarised. Then r²SCAN relaxed it for up to about eight steps at one k-point, with the channel's inner planes held, and lined up the two sides by the potentials at their atoms. The insulator's edges are medians over 6 cells of the glass alone, which PET-MAD quenched and r²SCAN relaxed. They are from PBE0 with 1/ε∞ of exact exchange, in one snapshot of PET-MAD's zero-point and 300 K vibrations. The channel's edges are HSE06's at r²SCAN's lattice, with the valence edge raised as spin–orbit coupling raises r²SCAN's. The code is our DFT code, but for the channel's lattice and spin–orbit shift and the glass's ε∞, which are VASP's.", "check_against_measurements": {"summary": "This method failed its check, against internal photoemission from one group on 12 channels and photoemission from seven groups on silicon. Between channels, a change in the insulator's conduction edge over the channel's valence edge was 0.68 eV off (root mean square), where 0.5 was allowed and predicting no change gives 0.70. A change of insulator was 0.69 eV off for electrons, against 0.64, and 0.87 for holes, against 0.92. Without silica, both were about twice as far off as predicting no change. Against internal photoemission, the conduction edges of insulators other than silica lay 0.5 eV too low on silicon, on average, and 0.5 eV too high on germanium. Barriers for holes were 0.7 eV too high on average, and Al₂O₃'s and HfO₂'s on silicon 0.9 to 2.3 eV too high. Nine of the alloy channels weren't compared, SiGe among them. The channel's gap, which the barrier for electrons subtracts, is unchecked, as are the density, the permittivity and the bonds.", "properties": {}}, "known_limit": "Where our DFT code holds a lanthanide's 4f shell in the core, it uses pslibrary's PAW files with an added f projector. That projector was set by agreement with VASP, so a repeat in VASP isn't wholly independent.", "caveats": ["The potential feels no long-range field, and it sets where the ions near the interface end up, and so the interface's dipole. Melting eight pairs again in r²SCAN moved their mean barriers by up to 0.7 eV, and the standard errors leave that out.", "A stack has a gap if r²SCAN gives it over 0.3 eV at its one k-point. The others are averaged in, and the mean is unsound if they are the majority.", "The learned potential treated Sm as Y. DFT has Sm with its 4f shell in the core, so the edges leave out any 4f levels.", "By our own rule, a cell is partly crystallised if its cations' strongest Bragg peak is over half a perfect crystal's. Glassy ones have 0.15 to 0.4 of it, and some lie between.", "The hybrid's gaps of these glasses can miss those of real films by about 2 eV either way. Silica's is 9.9 eV against a measured 8.9 (Afanas'ev and Stesmans, 2000)."], "this_stack": {"electron_barrier_ev": 2.216, "hole_barrier_ev": 2.787, "r2scan_gap_at_one_k_point_ev": 1.202}, "mean_of_all_stacks": {"electron_barrier_ev": 2.114, "hole_barrier_ev": 2.889, "percent_with_a_gap": 100.0}, "partly_crystallised": false, "strongest_bragg_peak_of_the_cations": 0.178, "mean_atom_of_the_channel_faces": {"bonds_to_insulator_anions": 2.0, "bonds_to_insulator_cations": 0.0, "bonds_along_the_face": 0.0, "share_with_under_four_bonds": 0.0}, "largest_force_left_ev_angstrom": 0.252, "quench_ps": 13.8, "structure_from_learned_potential": {"lattice_angstrom": [[10.88, 0.0, 0.0], [0.0, 10.88, 0.0], [0.0, 0.0, 30.532]], "sites_fractional": [["Si", 0.9968, 0.9714, 0.4541], ["Si", 0.2566, 0.2859, 0.441], ["Si", 0.9756, 0.4801, 0.4445], ["Si", 0.2902, 0.7482, 0.4481], ["Si", 0.4675, 0.9887, 0.4463], ["Si", 0.7742, 0.2661, 0.4501], ["Si", 0.488, 0.4746, 0.4456], ["Si", 0.7637, 0.7863, 0.4459], ["Si", 0.1153, 0.3832, 0.3961], ["Si", 0.3631, 0.1287, 0.4014], ["Si", 0.1283, 0.8575, 0.4071], ["Si", 0.3922, 0.6221, 0.3988], ["Si", 0.6281, 0.3633, 0.4027], ["Si", 0.889, 0.1226, 0.4071], ["Si", 0.6249, 0.8922, 0.4008], ["Si", 0.866, 0.6285, 0.4044], ["Si", 0.9988, 0.2458, 0.3561], ["Si", 0.2422, 0.9943, 0.3585], ["Si", 0.9986, 0.746, 0.3586], ["Si", 0.2526, 0.5053, 0.3556], ["Si", 0.4988, 0.2459, 0.3569], ["Si", 0.7568, 0.0101, 0.3577], ["Si", 0.5077, 0.7564, 0.3559], ["Si", 0.7452, 0.5001, 0.3581], ["Si", 0.125, 0.125, 0.3118], ["Si", 0.375, 0.375, 0.3118], ["Si", 0.125, 0.625, 0.3118], ["Si", 0.375, 0.875, 0.3118], ["Si", 0.625, 0.125, 0.3118], ["Si", 0.875, 0.375, 0.3118], ["Si", 0.625, 0.625, 0.3118], ["Si", 0.875, 0.875, 0.3118], ["Si", 0.0, 0.0, 0.2672], ["Si", 0.25, 0.25, 0.2672], ["Si", 0.0, 0.5, 0.2672], ["Si", 0.25, 0.75, 0.2672], ["Si", 0.5, 0.0, 0.2672], ["Si", 0.75, 0.25, 0.2672], ["Si", 0.5, 0.5, 0.2672], ["Si", 0.75, 0.75, 0.2672], ["Si", 0.125, 0.375, 0.2227], ["Si", 0.375, 0.125, 0.2227], ["Si", 0.125, 0.875, 0.2227], ["Si", 0.375, 0.625, 0.2227], ["Si", 0.625, 0.375, 0.2227], ["Si", 0.875, 0.125, 0.2227], ["Si", 0.625, 0.875, 0.2227], ["Si", 0.875, 0.625, 0.2227], ["Si", 0.0, 0.25, 0.1782], ["Si", 0.25, 0.0, 0.1782], ["Si", 0.0, 0.75, 0.1782], ["Si", 0.25, 0.5, 0.1782], ["Si", 0.5, 0.25, 0.1782], ["Si", 0.75, 0.0, 0.1782], ["Si", 0.5, 0.75, 0.1782], ["Si", 0.75, 0.5, 0.1782], ["Si", 0.125, 0.125, 0.1336], ["Si", 0.375, 0.375, 0.1336], ["Si", 0.125, 0.625, 0.1336], ["Si", 0.375, 0.875, 0.1336], ["Si", 0.625, 0.125, 0.1336], ["Si", 0.875, 0.375, 0.1336], ["Si", 0.625, 0.625, 0.1336], ["Si", 0.875, 0.875, 0.1336], ["Si", 0.0004, 0.0002, 0.0852], ["Si", 0.2494, 0.25, 0.0875], ["Si", 0.0027, 0.4961, 0.0903], ["Si", 0.2434, 0.7581, 0.0898], ["Si", 0.4997, 0.0005, 0.0902], ["Si", 0.7512, 0.2507, 0.0867], ["Si", 0.5013, 0.4995, 0.0883], ["Si", 0.7523, 0.7478, 0.0878], ["Si", 0.1276, 0.3807, 0.0428], ["Si", 0.3719, 0.1177, 0.0444], ["Si", 0.1252, 0.8742, 0.0384], ["Si", 0.3747, 0.6358, 0.0492], ["Si", 0.6225, 0.3749, 0.0406], ["Si", 0.8814, 0.1317, 0.0392], ["Si", 0.6257, 0.8781, 0.0455], ["Si", 0.88, 0.6157, 0.0448], ["Si", 0.9975, 0.2748, 0.9933], ["Si", 0.2816, 0.9739, 0.9943], ["Si", 0.0118, 0.7229, 0.9977], ["Si", 0.2364, 0.5364, 0.0037], ["Si", 0.5033, 0.2286, 0.9983], ["Si", 0.7195, 0.0303, 0.0019], ["Si", 0.4862, 0.7647, 0.0022], ["Si", 0.7783, 0.4752, 0.9972], ["O", 0.8707, 0.3801, 0.462], ["O", 0.543, 0.7798, 0.8732], ["Sm", 0.6896, 0.97, 0.5198], ["Sm", 0.7453, 0.307, 0.6553], ["O", 0.4019, 0.482, 0.7927], ["O", 0.3044, 0.3727, 0.6309], ["O", 0.7762, 0.7246, 0.6107], ["O", 0.4082, 0.6606, 0.5862], ["Sm", 0.2221, 0.8046, 0.8215], ["O", 0.7841, 0.1506, 0.9113], ["O", 0.9023, 0.3535, 0.8427], ["O", 0.0681, 0.6981, 0.5765], ["B", 0.7605, 0.0321, 0.9129], ["O", 0.2316, 0.1467, 0.8376], ["Sm", 0.2362, 0.1907, 0.7527], ["O", 0.0602, 0.5307, 0.4828], ["O", 0.2871, 0.3934, 0.7085], ["O", 0.1278, 0.6285, 0.9796], ["Sm", 0.5128, 0.6995, 0.5287], ["O", 0.5768, 0.6599, 0.7423], ["O", 0.9331, 0.7517, 0.7688], ["O", 0.1111, 0.0207, 0.7285], ["O", 0.3771, 0.8706, 0.4601], ["O", 0.8367, 0.9718, 0.5657], ["O", 0.7998, 0.5883, 0.7932], ["Sm", 0.0517, 0.4252, 0.7081], ["O", 0.4416, 0.5892, 0.8831], ["Sm", 0.7211, 0.8164, 0.7322], ["O", 0.0271, 0.5721, 0.8816], ["O", 0.8718, 0.8958, 0.6815], ["O", 0.5854, 0.843, 0.6721], ["B", 0.7719, 0.5465, 0.6925], ["O", 0.2055, 0.8257, 0.7445], ["O", 0.6147, 0.1308, 0.9878], ["O", 0.3012, 0.6709, 0.4941], ["O", 0.0965, 0.5907, 0.6741], ["O", 0.7244, 0.104, 0.6674], ["O", 0.7275, 0.5178, 0.9484], ["Sm", 0.5636, 0.6717, 0.6329], ["Sm", 0.2249, 0.5806, 0.9029], ["O", 0.8096, 0.2028, 0.7459], ["B", 0.2102, 0.9422, 0.7268], ["O", 0.6781, 0.7731, 0.4892], ["O", 0.0894, 0.4801, 0.5761], ["B", 0.7683, 0.1137, 0.7746], ["O", 0.2227, 0.3911, 0.8809], ["Sm", 0.4238, 0.7888, 0.7256], ["O", 0.3208, 0.9871, 0.7096], ["Sm", 0.2379, 0.6584, 0.628], ["O", 0.6238, 0.4151, 0.7758], ["B", 0.2978, 0.3178, 0.5887], ["Sm", 0.8031, 0.3444, 0.9017], ["O", 0.5576, 0.6906, 0.9635], ["Sm", 0.5206, 0.4762, 0.9346], ["O", 0.4326, 0.207, 0.7599], ["B", 0.9091, 0.628, 0.7769], ["O", 0.4891, 0.0474, 0.4949], ["O", 0.0709, 0.2461, 0.9491], ["Sm", 0.925, 0.0841, 0.6964], ["Sm", 0.2264, 0.4887, 0.5172], ["O", 0.1983, 0.2521, 0.4882], ["O", 0.6682, 0.5758, 0.5698], ["Sm", 0.0326, 0.9078, 0.5729], ["O", 0.6622, 0.5165, 0.6708], ["Sm", 0.5221, 0.2911, 0.8189], ["Sm", 0.8178, 0.3856, 0.7788], ["Sm", 0.252, 0.2171, 0.9142], ["O", 0.7146, 0.2204, 0.4962], ["B", 0.4362, 0.7184, 0.8816], ["O", 0.5935, 0.8652, 0.5673], ["O", 0.6737, 0.1367, 0.8035], ["Sm", 0.0196, 0.7613, 0.6978], ["B", 0.2716, 0.3249, 0.6715], ["O", 0.4423, 0.1295, 0.6392], ["B", 0.5107, 0.2354, 0.637], ["O", 0.574, 0.2817, 0.6019], ["O", 0.9568, 0.2773, 0.666], ["O", 0.8683, 0.8889, 0.4655], ["O", 0.2502, 0.044, 0.9501], ["O", 0.8216, 0.3135, 0.5881], ["Sm", 0.6028, 0.6213, 0.8106], ["O", 0.2281, 0.2112, 0.5831], ["O", 0.0878, 0.3117, 0.767], ["Sm", 0.7289, 0.924, 0.6257], ["O", 0.8355, 0.4427, 0.7066], ["O", 0.3848, 0.8651, 0.9842], ["Sm", 0.5632, 0.9556, 0.8261], ["O", 0.2095, 0.217, 0.677], ["O", 0.6922, 0.8066, 0.8056], ["O", 0.347, 0.966, 0.8172], ["O", 0.879, 0.3688, 0.9787], ["O", 0.3191, 0.7653, 0.8844], ["O", 0.9965, 0.5378, 0.7696], ["Sm", 0.274, 0.0865, 0.5216], ["B", 0.0137, 0.5844, 0.5737], ["Sm", 0.5244, 0.0926, 0.7087], ["O", 0.222, 0.5897, 0.8225], ["O", 0.9164, 0.7602, 0.9601], ["O", 0.4004, 0.6364, 0.6782], ["O", 0.7488, 0.9654, 0.9535], ["B", 0.7811, 0.629, 0.583], ["O", 0.848, 0.7022, 0.8739], ["B", 0.3376, 0.0793, 0.8377], ["O", 0.3575, 0.3961, 0.456], ["Sm", 0.6694, 0.3704, 0.5475], ["O", 0.8871, 0.5697, 0.569], ["O", 0.0691, 0.0004, 0.4999], ["Sm", 0.239, 0.0385, 0.6368], ["Sm", 0.8675, 0.8682, 0.8267], ["O", 0.3505, 0.3751, 0.5552], ["O", 0.5383, 0.2908, 0.6782], ["O", 0.8273, 0.0012, 0.7705], ["O", 0.82, 0.6585, 0.6982], ["Sm", 0.4875, 0.4685, 0.72], ["O", 0.6167, 0.386, 0.878], ["O", 0.7451, 0.9499, 0.8789], ["Sm", 0.0116, 0.2598, 0.5995], ["O", 0.2296, 0.9621, 0.5701], ["O", 0.0431, 0.7816, 0.8565], ["B", 0.9735, 0.6817, 0.8726], ["O", 0.3879, 0.7005, 0.795], ["Sm", 0.734, 0.7617, 0.9283], ["B", 0.3365, 0.5838, 0.8034], ["O", 0.4429, 0.1252, 0.8576], ["O", 0.1633, 0.838, 0.6502], ["O", 0.4417, 0.2823, 0.9535], ["O", 0.32, 0.5028, 0.9611], ["O", 0.544, 0.5124, 0.493], ["O", 0.0343, 0.0655, 0.6221], ["Sm", 0.0884, 0.4203, 0.8284], ["O", 0.5511, 0.9369, 0.7532]]}, "structure_after_r2scan": {"lattice_angstrom": [[10.88, 0.0, 0.0], [0.0, 10.88, 0.0], [0.0, 0.0, 30.532]], "sites_fractional": [["Si", 0.9946, 0.9696, 0.4494], ["Si", 0.2535, 0.288, 0.4412], ["Si", 0.9775, 0.4716, 0.4469], ["Si", 0.2779, 0.7535, 0.441], ["Si", 0.4749, 0.9835, 0.4407], ["Si", 0.7721, 0.2622, 0.4457], ["Si", 0.4844, 0.4818, 0.4432], ["Si", 0.758, 0.7853, 0.4458], ["Si", 0.1137, 0.3825, 0.3958], ["Si", 0.3646, 0.1311, 0.4012], ["Si", 0.1221, 0.8601, 0.4019], ["Si", 0.3865, 0.6228, 0.3962], ["Si", 0.6272, 0.3677, 0.4015], ["Si", 0.889, 0.1218, 0.4047], ["Si", 0.6277, 0.8862, 0.3973], ["Si", 0.8673, 0.6251, 0.4074], ["Si", 0.9993, 0.2461, 0.355], ["Si", 0.2439, 0.9967, 0.3574], ["Si", 0.9933, 0.7417, 0.3575], ["Si", 0.2501, 0.5027, 0.3545], ["Si", 0.4992, 0.248, 0.3565], ["Si", 0.7577, 0.009, 0.356], ["Si", 0.5057, 0.7542, 0.3542], ["Si", 0.7478, 0.5017, 0.358], ["Si", 0.125, 0.125, 0.3118], ["Si", 0.375, 0.375, 0.3118], ["Si", 0.125, 0.625, 0.3118], ["Si", 0.375, 0.875, 0.3118], ["Si", 0.625, 0.125, 0.3118], ["Si", 0.875, 0.375, 0.3118], ["Si", 0.625, 0.625, 0.3118], ["Si", 0.875, 0.875, 0.3118], ["Si", 0.0, 0.0, 0.2672], ["Si", 0.25, 0.25, 0.2672], ["Si", 0.0, 0.5, 0.2672], ["Si", 0.25, 0.75, 0.2672], ["Si", 0.5, 0.0, 0.2672], ["Si", 0.75, 0.25, 0.2672], ["Si", 0.5, 0.5, 0.2672], ["Si", 0.75, 0.75, 0.2672], ["Si", 0.125, 0.375, 0.2227], ["Si", 0.375, 0.125, 0.2227], ["Si", 0.125, 0.875, 0.2227], ["Si", 0.375, 0.625, 0.2227], ["Si", 0.625, 0.375, 0.2227], ["Si", 0.875, 0.125, 0.2227], ["Si", 0.625, 0.875, 0.2227], ["Si", 0.875, 0.625, 0.2227], ["Si", 0.0, 0.25, 0.1782], ["Si", 0.25, 0.0, 0.1782], ["Si", 0.0, 0.75, 0.1782], ["Si", 0.25, 0.5, 0.1782], ["Si", 0.5, 0.25, 0.1782], ["Si", 0.75, 0.0, 0.1782], ["Si", 0.5, 0.75, 0.1782], ["Si", 0.75, 0.5, 0.1782], ["Si", 0.125, 0.125, 0.1336], ["Si", 0.375, 0.375, 0.1336], ["Si", 0.125, 0.625, 0.1336], ["Si", 0.375, 0.875, 0.1336], ["Si", 0.625, 0.125, 0.1336], ["Si", 0.875, 0.375, 0.1336], ["Si", 0.625, 0.625, 0.1336], ["Si", 0.875, 0.875, 0.1336], ["Si", 0.0026, 0.9977, 0.087], ["Si", 0.2502, 0.2488, 0.0887], ["Si", 0.0009, 0.498, 0.0918], ["Si", 0.2441, 0.7552, 0.0898], ["Si", 0.5, 0.9994, 0.09], ["Si", 0.7517, 0.2504, 0.0889], ["Si", 0.4993, 0.5009, 0.0891], ["Si", 0.7516, 0.7482, 0.0889], ["Si", 0.1236, 0.378, 0.0463], ["Si", 0.3716, 0.1186, 0.0448], ["Si", 0.1251, 0.8728, 0.0398], ["Si", 0.3706, 0.6297, 0.048], ["Si", 0.6244, 0.3768, 0.0444], ["Si", 0.8806, 0.1285, 0.0434], ["Si", 0.6242, 0.8729, 0.0454], ["Si", 0.8805, 0.6197, 0.0468], ["Si", 0.986, 0.2753, 0.9996], ["Si", 0.2767, 0.9739, 0.996], ["Si", 0.0145, 0.7215, 0.9991], ["Si", 0.229, 0.5252, 0.0043], ["Si", 0.5155, 0.228, 0.0033], ["Si", 0.7248, 0.0275, 0.0054], ["Si", 0.4776, 0.7638, 0.0027], ["Si", 0.7761, 0.4793, 0.002], ["O", 0.8694, 0.3712, 0.462], ["O", 0.5318, 0.7524, 0.8701], ["Sm", 0.7115, 0.9838, 0.5188], ["Sm", 0.7578, 0.3101, 0.6371], ["O", 0.3766, 0.4375, 0.79], ["O", 0.3412, 0.3522, 0.6211], ["O", 0.7963, 0.6984, 0.6061], ["O", 0.4161, 0.644, 0.5754], ["Sm", 0.2015, 0.7704, 0.8138], ["O", 0.7918, 0.1471, 0.911], ["O", 0.9277, 0.3159, 0.8371], ["O", 0.0978, 0.6476, 0.5684], ["B", 0.7681, 0.0295, 0.9154], ["O", 0.2354, 0.1584, 0.8132], ["Sm", 0.2576, 0.1686, 0.7369], ["O", 0.0637, 0.5091, 0.4867], ["O", 0.2972, 0.3704, 0.6979], ["O", 0.1267, 0.6235, 0.9815], ["Sm", 0.4683, 0.7753, 0.5245], ["O", 0.589, 0.6423, 0.7486], ["O", 0.9855, 0.7252, 0.7748], ["O", 0.1199, 0.9924, 0.7184], ["O", 0.3716, 0.8729, 0.4528], ["O", 0.8616, 0.9439, 0.5627], ["O", 0.8338, 0.5735, 0.7941], ["Sm", 0.061, 0.3968, 0.693], ["O", 0.4241, 0.5663, 0.8821], ["Sm", 0.7348, 0.7955, 0.7346], ["O", 0.9838, 0.522, 0.8942], ["O", 0.8801, 0.8923, 0.6858], ["O", 0.6063, 0.8237, 0.6731], ["B", 0.7879, 0.5325, 0.6916], ["O", 0.2207, 0.8042, 0.7358], ["O", 0.6203, 0.1266, 0.9909], ["O", 0.2751, 0.69, 0.489], ["O", 0.1057, 0.5798, 0.6695], ["O", 0.7453, 0.1008, 0.6606], ["O", 0.7297, 0.5297, 0.9543], ["Sm", 0.5805, 0.6585, 0.6244], ["Sm", 0.1971, 0.5629, 0.9002], ["O", 0.768, 0.1715, 0.7457], ["B", 0.2235, 0.9224, 0.7196], ["O", 0.6702, 0.7828, 0.4889], ["O", 0.1194, 0.4359, 0.5794], ["B", 0.7613, 0.0919, 0.7816], ["O", 0.2165, 0.3603, 0.8812], ["Sm", 0.4383, 0.7699, 0.7248], ["O", 0.3326, 0.9737, 0.7052], ["Sm", 0.256, 0.6348, 0.6258], ["O", 0.6352, 0.4066, 0.7787], ["B", 0.3438, 0.2944, 0.5791], ["Sm", 0.8376, 0.3492, 0.9005], ["O", 0.5408, 0.6882, 0.9627], ["Sm", 0.5288, 0.4755, 0.9352], ["O", 0.458, 0.2093, 0.7531], ["B", 0.9477, 0.6011, 0.7776], ["O", 0.4986, 0.0204, 0.4922], ["O", 0.0516, 0.2501, 0.9535], ["Sm", 0.9301, 0.0916, 0.7014], ["Sm", 0.2481, 0.4976, 0.519], ["O", 0.1957, 0.2535, 0.4883], ["O", 0.7028, 0.5132, 0.5815], ["Sm", 0.0599, 0.8701, 0.5641], ["O", 0.6744, 0.5168, 0.6723], ["Sm", 0.5176, 0.2815, 0.8199], ["Sm", 0.8352, 0.363, 0.7738], ["Sm", 0.255, 0.2422, 0.936], ["O", 0.7029, 0.2018, 0.4877], ["B", 0.4217, 0.6941, 0.8778], ["O", 0.599, 0.8744, 0.5704], ["O", 0.6716, 0.1141, 0.8121], ["Sm", 0.0348, 0.7547, 0.6953], ["B", 0.2875, 0.3074, 0.659], ["O", 0.4631, 0.1079, 0.6432], ["B", 0.5254, 0.2139, 0.6344], ["O", 0.5762, 0.2441, 0.5951], ["O", 0.96, 0.2549, 0.6505], ["O", 0.8667, 0.8888, 0.4632], ["O", 0.2364, 0.0421, 0.9524], ["O", 0.8196, 0.2684, 0.5689], ["Sm", 0.6357, 0.5983, 0.8193], ["O", 0.2846, 0.1842, 0.5732], ["O", 0.0603, 0.2521, 0.7473], ["Sm", 0.7514, 0.9143, 0.6249], ["O", 0.8476, 0.4211, 0.7], ["O", 0.3815, 0.8683, 0.9848], ["Sm", 0.553, 0.9382, 0.8295], ["O", 0.2123, 0.2072, 0.6608], ["O", 0.7073, 0.7937, 0.8096], ["O", 0.3196, 0.9527, 0.8127], ["O", 0.8714, 0.3695, 0.985], ["O", 0.3068, 0.7454, 0.8787], ["O", 0.0188, 0.5015, 0.7648], ["Sm", 0.284, 0.0696, 0.5103], ["B", 0.0419, 0.5381, 0.5779], ["Sm", 0.5713, 0.0869, 0.7089], ["O", 0.2105, 0.5522, 0.8225], ["O", 0.9265, 0.7608, 0.9596], ["O", 0.4214, 0.619, 0.6736], ["O", 0.7629, 0.9682, 0.9575], ["B", 0.8082, 0.5835, 0.5902], ["O", 0.827, 0.6737, 0.8778], ["B", 0.3215, 0.0735, 0.8274], ["O", 0.3565, 0.3976, 0.4535], ["Sm", 0.6287, 0.3579, 0.5372], ["O", 0.9191, 0.5195, 0.5869], ["O", 0.0753, 0.9931, 0.4939], ["Sm", 0.2682, 0.0166, 0.626], ["Sm", 0.8797, 0.8501, 0.8343], ["O", 0.3983, 0.3577, 0.5464], ["O", 0.5601, 0.2853, 0.6708], ["O", 0.8431, 0.9949, 0.7798], ["O", 0.8436, 0.6401, 0.7005], ["Sm", 0.5029, 0.4472, 0.719], ["O", 0.6402, 0.4048, 0.876], ["O", 0.7451, 0.939, 0.884], ["Sm", 0.0161, 0.2321, 0.5807], ["O", 0.2773, 0.9183, 0.5568], ["O", 0.0393, 0.7187, 0.8657], ["B", 0.9493, 0.6352, 0.8803], ["O", 0.3708, 0.6609, 0.7901], ["Sm", 0.7315, 0.7579, 0.9354], ["B", 0.3236, 0.5464, 0.8012], ["O", 0.4209, 0.1097, 0.8528], ["O", 0.1716, 0.82, 0.6384], ["O", 0.4622, 0.2819, 0.9572], ["O", 0.2943, 0.4663, 0.9608], ["O", 0.5327, 0.5246, 0.4906], ["O", 0.0734, 0.0438, 0.6019], ["Sm", 0.1212, 0.3482, 0.8169], ["O", 0.5613, 0.922, 0.7558]]}, "definitions": "The barrier for holes is the channel's valence edge less the insulator's, and that for electrons is the insulator's conduction edge less the channel's. By our own rule, the glass's valence edge passes over one filled level for every 20 anions, which in oxides usually puts it 0.2 to 0.7 eV under the highest, and with nitrogen can put it further. Its conduction edge passes over up to as many empty levels that are spread over fewer than ten atoms.", "run_times": ["r²SCAN and HSE06 on the channel's crystal in our DFT code (8 atoms): 26 s on 16 vCPUs (Intel Xeon).", "melt, quench and vibrations of the glass with PET-MAD, 6 runs (100 atoms): 1,105 to 3,260 s each on 4 vCPUs (AMD EPYC, Intel Xeon).", "r²SCAN relaxation of the glass in our DFT code, 6 runs (100 atoms): 294 to 645 s each on 16 vCPUs (AMD EPYC, Intel Xeon).", "levels of the glass in our DFT code, once with HSE06 and twice with dielectric-dependent PBE0, 6 runs (100 atoms): 169 to 279 s each on 16 vCPUs (AMD EPYC, Intel Xeon).", "melt and quench of the insulator on the channel with PET-MAD, 10 runs (219 atoms): 625 to 1,197 s each on 16 vCPUs (AMD EPYC, Intel Xeon).", "r²SCAN relaxation of the stack in our DFT code, 10 runs (219 atoms): 126 to 310 s each on 16 vCPUs (AMD EPYC, Intel Xeon)."]}